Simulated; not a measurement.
{"formula": "NaAgZrSe3", "space_group": "P2_1/m", "property": "electric field gradients and quadrupole couplings", "method": {"name": "r²SCAN", "program": "dft", "known_error": "In our tests on 74 crystals, 83 quadrupole couplings of various elements lay typically 10% from the measured ones, and within 25% four times in five, though small ones can be far off."}, "notes": ["The gradients are for atoms at rest. Vzz is the tensor's principal value of largest size. A coupling is the size of eQVzz/h, for the isotope's tabulated quadrupole moment Q (Stone, IAEA, INDC(NDS)-0833, 2021). A site's number counts its element's sites in the structure's order.", "The remaining notes are on the crystal's structure and ground state.", "r²SCAN puts Cu's and Ag's filled d levels too high, so such a compound's gap is typically 0.6 to 1.1 eV too narrow, and can close."], "caution": "Some of these results are doubtful; see the notes after them.", "values": {"sites": {"Na": {"Vzz_1e21_V_per_m2": 0.38, "asymmetry": 0.35, "Vzz_axis": "towards a neighbouring Se", "isotope": "23Na", "quadrupole_coupling_size_MHz": 0.951, "highest_NQR_line_MHz": 0.485}, "Ag": {"Vzz_1e21_V_per_m2": -2.33, "asymmetry": 0.89}, "Zr": {"Vzz_1e21_V_per_m2": -3.38, "asymmetry": 0.91, "isotope": "91Zr", "quadrupole_coupling_size_MHz": 14.4, "highest_NQR_line_MHz": 3.86}, "Se1": {"Vzz_1e21_V_per_m2": 11.3, "asymmetry": 0.29}, "Se2": {"Vzz_1e21_V_per_m2": 2.86, "asymmetry": 0.57}, "Se3": {"Vzz_1e21_V_per_m2": 14.7, "asymmetry": 0.3}}}, "structure": {"cell": {"a": 7.772, "b": 3.93, "c": 9.707, "beta": 105.86}, "sites": [["Na", "2e", 0.257, 0.25, 0.2965], ["Ag", "2e", 0.0776, 0.25, 0.5998], ["Zr", "2e", 0.688, 0.25, 0.1661], ["Se", "2e", 0.0857, 0.25, 0.8658], ["Se", "2e", 0.5684, 0.25, 0.8663], ["Se", "2e", 0.7106, 0.25, 0.4458]], "relaxed_in": "r²SCAN", "starting_structure": "a calculated one from the Alexandria database"}, "ground_state": {"method": "r²SCAN", "program": "dft", "energy_above_hull_meV_per_atom": 16, "magnetic_order": "none"}, "notes_on_the_results": {"notes": ["Where the asymmetry is near 1, Vzz's sign and axis say little."]}, "run_times": {"this_property": ["r²SCAN single point with electric field gradients (12 atoms, 140 k-points): 46 s on 4 vCPUs (Intel Xeon)."]}}